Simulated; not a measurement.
{"property": "XPS core-level shifts at a defect", "host": "silicon", "formula": "Si", "space_group": "Fd-3m", "defect": "Bi on a site of Si next to an interstitial Cl", "symbol": "Bi_Si–Cl_i(0)", "charge": 0, "series": ["Core-level shifts of Cl in silicon", "Core-level shifts of Bi in silicon", "Core-level shifts of the host's atoms around a guest on a site of Si next to an interstitial Cl in silicon"], "method": "Every value is calculated by DFT, and not measured, in the plane-wave PAW program VASP 6.6.1. The cell has 216 sites, on a lattice from r²SCAN in our DFT code, with one mean-value k-point, a cutoff of 320 eV and the PAW files Bi_d, Cl_GW and Si_GW. The start is the lowest state of this charge in an earlier search of many sites, shapes and spins, in r²SCAN and HSE06. Its relaxation is in the meta-GGA r²SCAN, as a closed shell. That state's bonds, charges and core levels are used to choose at most three atoms, within 5.5 Å of the defect. On that structure, r²SCAN, the screened hybrid HSE06 and the GGA PBEsol give each one's binding energy as the difference of two total energies (ΔSCF), without and with a whole core hole. Its electron leaves the cell, the valence electrons relax, and the atoms and the other core electrons are held. The hole has no spin, and there is no spin–orbit coupling. Such an energy holds a constant of the PAW file, so only its shift is given, from a reference in the same supercell. Our own code aligns each cell with the perfect one by its far atoms' core levels, and takes out the potential of a charged defect's images, as Kumagai and Oba's point charges (Phys. Rev. B 89, 195205) in the crystal's calculated static permittivity. The warm-ups start from neutral atoms' density, which in a charged cell draws a harmless warning from VASP's mixer (BRMIX).", "definitions": "A positive shift is to a higher binding energy. It's that between two peaks of one sample, with one Fermi level, in the limit of few defects. A defect that moves the Fermi level also moves all the peaks together, which isn't counted. A charged defect's own potential is counted, with no screening by free carriers or by a nearby defect of the other sign. The initial-state part is from the Kohn–Sham core level in the ground state, and the screening part is the rest, which is negative where the electrons screen the hole better than at the reference. The final state is the one that an SCF with a closed shell reached, and there are no satellites, widths or intensities. Few atoms lie beside a dilute defect, so a shift doesn't show that its peak could be seen. A small v is a vacancy.", "lab_check": "This method missed its lab check, whose mark was a mean miss of 25%. On 36 shifts of a host's atom with one or two known bonds changed, r²SCAN's mean miss was 0.63 eV, or 56% of the measured shifts' mean size (59% in HSE06 and 52% in PBEsol). Of the 34 that were measured at 0.3 eV or more, it gave 33 the right sign and 1 almost no shift, but it gave the smaller shift of Si–H in silicon the wrong sign. All are lines of O, C, Si, Ge or As, so no metal's line was checked, and none was measured at a lone defect in a bulk crystal. They are of the same bond at a surface, at an interface or in a film, where its strain, screening and charge differ. Our shift was too large in 13 of the 14 where our defect was charged (mostly O–H), and too small in 15 of the 22 where it was neutral. On 6 shifts between two forms of a guest, mostly in heavily doped or implanted samples, r²SCAN's mean miss was 2.55 eV (89%), with every sign right. Most of that miss is from two shifts in SiO₂ between forms of opposite charge, which it made about 2.5 times too large.", "known_error": "In our tests in r²SCAN, a cell about twice as large moved 35 shifts at 16 charged defects by a mean 0.02 eV (1.5% of their mean size) and at most 0.08, and 12 shifts at 6 neutral ones by a mean 0.04 eV (6%) and at most 0.15, at a deep defect in silicon. A cutoff of 600 eV with harder PAW files for the light elements moved 20 shifts by a mean 0.01 eV (0.7%). Like atoms' core levels in the perfect cells differ by up to 0.04 eV, and mostly by under 0.01, so a shift of under 0.1 eV means little. Searching 61 defects again, with three times the random moves, found a lower state at 7 of their 183 stable charges (4%).", "notes": ["With one k-point, atoms that should be alike beside a deep defect in silicon can differ in their places and shifts, and the most shifted of them is the one given. ", "Bi's PAW file holds its 5s and 5p shells frozen. It wasn't tested, but in our tests on gas molecules such files made W's and Pt's 4f shifts 31 and 4% larger than all-electron ΔSCF's in PySCF.", "In our tests on a few gas molecules, the frozen core of this PAW file for Si made Si 2p shifts about 10% larger than all-electron ΔSCF's in PySCF with bonds to F or Cl, and about 20% with bonds to O."], "lines": [{"line": "Cl 2p", "atom": "Cl1", "which": "the defect's own Cl", "neighbours_in_r²SCAN": "1 Si at 2.09 Å and 1 Bi at 2.71 Å", "against": "the line of Cl_i(+1) in the same crystal", "shift_eV": {"r²SCAN": -1.48, "HSE06": -1.53, "PBEsol": -1.35}, "agreement_between_methods": "The three methods agree on the sign. They span 0.18 eV, or 12% of their mean size.", "parts_in_r²SCAN_eV": {"initial_state": -1.5, "screening": 0.02}, "alignment_and_images_included_in_r²SCAN_eV": -0.17, "reference_sites_in_r²SCAN": [{"neighbours": "2 Si at 2.14 Å"}]}, {"line": "Bi 4f", "atom": "Bi2", "which": "the defect's own Bi", "neighbours_in_r²SCAN": "9 Si at 2.61 to 3.36 Å and 1 Cl at 2.71 Å", "against": "the line of Bi_Si(+1) in the same crystal", "shift_eV": {"r²SCAN": -0.95, "HSE06": -0.99, "PBEsol": -0.83}, "agreement_between_methods": "The three methods agree on the sign. They span 0.16 eV, or 17% of their mean size.", "parts_in_r²SCAN_eV": {"initial_state": -0.74, "screening": -0.21}, "alignment_and_images_included_in_r²SCAN_eV": -0.17, "reference_sites_in_r²SCAN": [{"neighbours": "4 Si at 2.62 Å"}]}, {"line": "Si 2p", "atom": "Si3", "which": "the Si whose bonds the defect changes most, or one of several such, which is on or near a site of its own, 2.1 Å from the nearest part of the defect", "neighbours_in_r²SCAN": "1 Cl at 2.09 Å and 3 Si at 2.31 to 2.34 Å", "against": "the line of Si in the perfect crystal", "shift_eV": {"r²SCAN": 0.36, "HSE06": 0.4, "PBEsol": 0.31}, "agreement_between_methods": "The three methods agree on the sign. They span 0.09 eV, or 25% of their mean size.", "parts_in_r²SCAN_eV": {"initial_state": 0.41, "screening": -0.05}, "alignment_and_images_included_in_r²SCAN_eV": 0.09, "reference_sites_in_r²SCAN": [{"neighbours": "4 Si at 2.36 Å"}]}], "structure_in_r²SCAN": {"shape": "One Cl lies between the sites, with 1 Si at 2.09 Å and 1 Bi at 2.71 Å. One Bi lies between the sites, with 9 Si at 2.61 to 3.36 Å and 1 Cl at 2.71 Å. A 4-fold site of Si is empty, 1.37 Å from the Cl and 1.46 Å from the Bi. Those two atoms are 2.71 Å apart.", "largest_force_eV_per_Å": 0.03, "triplet_above_the_closed_shell_at_this_structure_and_k_point_eV": 0.7, "nearest_and_most_shifted_atoms": {"columns": "atom, x, y and z (Å from the defect's middle), and initial-state shift (eV; Bi 4f, Cl 2p and Si 2p) from its own site in the perfect crystal, or for one of the defect's own atoms from its reference", "rows": ["Cl1 -1.138 0.519 0.500 -1.50", "Bi2 0.996 -0.679 -0.669 -0.74", "Si3 -1.649 1.934 1.949 +0.41", "Si4 1.727 1.716 -1.411 -0.09", "Si5 1.728 -1.415 1.730 -0.10", "Si6 -1.406 -1.520 -1.526 -0.14", "Si7 3.010 -2.698 0.208 +0.05", "Si8 3.010 0.195 -2.691 +0.06", "Si9 -2.746 3.072 0.228 +0.01", "Si10 -2.744 0.212 3.082 -0.01", "Si11 0.151 -2.755 -2.748 +0.00", "Si12 4.253 -1.211 -1.203 +0.11", "Si13 1.533 -3.949 -1.206 +0.12", "Si14 1.532 -1.213 -3.947 +0.11", "Si15 -3.931 1.539 -1.155 +0.12", "Si16 -3.929 -1.165 1.546 +0.12", "Si17 -1.231 4.255 -1.155 +0.13", "Si18 -1.230 -1.166 4.265 +0.13", "Si19 4.333 -4.022 1.571 -0.18", "Si20 4.331 1.556 -4.018 -0.18", "Si21 -1.251 -4.050 -4.045 -0.17"]}, "references": {"Bi_Si(+1)": "One Bi lies on a 4-fold site of Si, with 4 Si at 2.62 Å.", "Cl_i(+1)": "One Cl lies between the sites, with 2 Si at 2.14 Å. Of the host's other atoms, these have drawn apart: Si–Si from 2.36 to 3.95 Å."}, "primitive_cell_Å": ["0.0000 2.7221 -2.7221", "-2.7221 -2.7221 0.0000", "0.0000 2.7221 2.7221"], "supercell_matrix": [[-3, -6, -3], [-3, 0, 3], [-3, 0, -3]], "nearest_image_Å": 16.3}, "run_times": ["r²SCAN relaxation in VASP, with core levels and a triplet's single point, 3 runs (216 to 217 atoms): 678 to 933 s each on 16 vCPUs (AMD EPYC, Intel Xeon).", "r²SCAN relaxation of the perfect cell in VASP, with core levels and Bader charges (216 atoms): 466 s on 16 vCPUs (AMD EPYC).", "r²SCAN single point in VASP, and its Bader charges in critic2 (216 atoms): 447 s on 16 vCPUs (Intel Xeon).", "r²SCAN single points without a core hole and with each, in VASP, from a semilocal warm-up, 4 runs (216 to 217 atoms): 469 to 1,374 s each on 16 vCPUs (AMD EPYC, Intel Xeon).", "HSE06 single point without a core hole, in VASP, from a semilocal warm-up, 4 runs (216 to 217 atoms): 976 to 1,251 s each on 16 vCPUs (AMD EPYC).", "HSE06 single point with a core hole, in VASP, from a semilocal warm-up, 6 runs (216 to 217 atoms): 833 to 1,365 s each on 16 vCPUs (AMD EPYC, Intel Xeon).", "PBEsol single points without a core hole and with each, in VASP, from a semilocal warm-up, 4 runs (216 to 217 atoms): 253 to 562 s each on 16 vCPUs (AMD EPYC).", "PBEsol single point without a core hole, in VASP, from a semilocal warm-up (216 atoms): 156 s on 16 vCPUs (AMD EPYC)."]}